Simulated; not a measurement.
{"formula": "HfAu2Zn3", "space_group": "P6/mmm", "property": "relaxed structure and formation energy", "method": {"name": "r²SCAN", "program": "our DFT code", "known_error": "On alloys and other crystals with few anions or none in our tests, it missed measured formation enthalpies by 0.05 eV per atom and volumes by 1.5% on average. Its competing phases and elements may have used any of our builds. Put on one zero, their energies agreed within 0.13 meV per atom in nine of ten, but about one magnetic run in fifty ended in another state."}, "notes": ["A learned potential took the relaxation's first steps, and DFT finished it. No distortion of lower symmetry was looked for, except any that an order of spins or orbitals brings, so the crystal may be unstable against one.", "The values with spin–orbit coupling rest on a further run, with no atom moved. All the others leave it out. In our tests on six compounds, our DFT code and VASP differed by 0.01 eV per atom on average in the coupling's effect on the formation energy.", "The hull is built from a list of measured and predicted phases of these elements, in the same method. Most of those were relaxed by a learned potential and then loosely by DFT, which in a few left the potential's cell as it was.", "In our tests the cohesive energies of 22 transition metals missed by 0.4 eV per atom on average, and a compound carries its elements' errors in proportion.", "The states at the Fermi level are averaged over about 0.1 eV.", "The formation energy is relative to hcp Hf, fcc Au and hcp Zn.", "Our list of phases has no other structure of this formula, so none was compared."], "structure": {"cell": {"a": 5.1, "c": 4.432}, "sites": [["Hf", "1a", 0, 0, 0], ["Au", "2c", "1/3", "2/3", 0], ["Zn", "3g", 0.5, 0, 0.5]], "relaxed_in": "r²SCAN", "before_relaxation": {"source": "a calculated one from the Alexandria database", "space_group": "P6/mmm", "cell": {"a": 5.13, "c": 4.536}, "sites": [["Hf", "1a", 0, 0, 0], ["Au", "2c", "1/3", "2/3", 0], ["Zn", "3g", 0.5, 0, 0.5]]}}, "values": {"formation_energy_eV_per_atom": -0.264, "energy_above_hull_meV_per_atom": 77, "cohesive_energy_eV_per_atom": 3.2, "band_gap_eV": 0.0, "states_at_fermi_level_per_eV_per_atom": 0.31, "unenhanced_sommerfeld_coefficient_mJ_per_K2_per_mol_of_atoms": 0.73, "density_g_per_cm3": 12.78, "volume_Å3_per_atom": 16.64, "magnetic_order": "none", "formation_energy_with_spin_orbit_eV_per_atom": -0.283, "band_gap_with_spin_orbit_eV": 0.0, "states_at_fermi_level_with_spin_orbit_per_eV_per_atom": 0.32, "dimensions_of_bonding": 3, "is_polar": false, "nearest_neighbours_Å": {"Zn–Zn": 2.55, "Au–Zn": 2.66, "Hf–Au": 2.94}, "neighbours": {"Hf": "6 Au at 2.94 Å and 12 Zn at 3.38 Å", "Au": "6 Zn at 2.66 Å, 3 Au at 2.94 Å and 3 Hf at 2.94 Å", "Zn": "4 Zn at 2.55 Å, 4 Au at 2.66 Å and 4 Hf at 3.38 Å [distorted icosahedron]"}, "lowest_mixture_of_other_formulas": [{"formula": "AuZn3", "space_group": "Pm-3n", "share_of_atoms": 0.5, "formation_energy_eV_per_atom": -0.18, "structure_is_from": "the Materials Project"}, {"formula": "HfAuZn", "space_group": "P-62m", "share_of_atoms": 0.375, "formation_energy_eV_per_atom": -0.469, "structure_is_from": "OQMD"}, {"formula": "HfAu2", "space_group": "I4/mmm", "share_of_atoms": 0.125, "formation_energy_eV_per_atom": -0.596, "structure_is_from": "the Materials Project"}], "energy_above_that_mixture_meV_per_atom": 77}, "notes_on_the_results": {"notes": ["No lower state came from starting with parallel or opposed spins."]}, "run_times": {"relaxation_and_ground_state": ["The learned potential PET-MAD, first guess at the structure, which DFT may not use (6 atoms): 13 s on 4 vCPUs (Intel Xeon).", "Our DFT code, r²SCAN single point, 10 runs: from 6 s (6 atoms, 384 k-points, light settings) to 44 s (12 atoms, 192 k-points, spin-polarised, light settings) on 4 vCPUs (Intel Xeon), summing to 2.7 min.", "Our DFT code, r²SCAN relaxation (6 atoms, 576 k-points, 6 steps): 9 s on 4 vCPUs (Intel Xeon).", "Our DFT code, r²SCAN single point with band energies (6 atoms, 576 k-points, bands at 192 k-points): 20 s on 4 vCPUs (Intel Xeon).", "Our DFT code, r²SCAN single point with density of states (6 atoms, 252 k-points, 2,016-point k-mesh for the density of states): 10 s on 4 vCPUs (Intel Xeon).", "Our DFT code, r²SCAN+SOC single point with density of states (6 atoms, 252 k-points, 2,016-point k-mesh for the density of states): 14 s on 16 vCPUs (Intel Xeon).", "Together these used 18 vCPU-minutes."]}}